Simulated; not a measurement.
{"formula": "Rh2Si", "space_group": "Pnma", "property": "magnetic order and moments", "units": {"net spin moment": "μB per formula unit", "spin moment of Rh": "μB"}, "notes": ["An atom's calculated moment is the spin within a sphere whose radius is about 0.4 of its shortest bond. That isn't what is measured: in an ionic crystal it leaves out part of the ion's spin, a tenth in one test. So no difference from a measured moment is worked out.", "A ground state's magnetic order is among collinear orders.", "A ground state's net spin moment is of the spins alone.", "A ground state's spin moment of Rh is of the spin within an atomic sphere.", "A hybrid's magnetic order is among a few collinear orders from r²SCAN's search.", "The starting structure is a calculated one from the Materials Project, with 12 atoms in the primitive cell.", "Each ground state has the lowest of a few collinear magnetic orders, which needn't be the real crystal's.", "A method without structure_from relaxed the crystal itself. Its time sums all of its runs on this crystal, with any search of magnetic orders. A method with structure_from starts from that ground state, whose runs its time leaves out, and so does one with relaxed_again_from, which then relaxes the crystal by its own method. Runs on elements and free atoms, which many crystals share, are mostly left out too. Machines differ, so like runs' times can differ severalfold. K-points are counted before symmetry."], "calculated": {"the local density approximation": [{"method": "LDA", "program": "our DFT code", "values": {"magnetic order": "none", "net spin moment": 0.0, "spin moment of Rh": 0.0}, "vCPU_hours": 0.2, "longest_run": "Our DFT code, LDA single point (12 atoms, 210 k-points, spin-polarised, light settings): 16 s on 4 vCPUs (AMD EPYC)"}], "GGAs": [{"method": "AM05", "program": "VASP 6.6.1", "values": {"magnetic order": "none", "net spin moment": 0.0, "spin moment of Rh": 0.0}}, {"method": "BLYP", "program": "our DFT code", "values": {"magnetic order": "none", "net spin moment": 0.0, "spin moment of Rh": 0.0}, "vCPU_hours": 0.2, "longest_run": "Our DFT code, BLYP single point (12 atoms, 200 k-points, spin-polarised, light settings): 20 s on 4 vCPUs (AMD EPYC)"}, {"method": "PBE", "program": "VASP 6.6.1", "values": {"magnetic order": "none", "net spin moment": 0.0, "spin moment of Rh": 0.0}}, {"method": "PBE", "program": "our DFT code", "values": {"magnetic order": "none", "net spin moment": 0.0, "spin moment of Rh": 0.0}, "vCPU_hours": 0.24, "longest_run": "Our DFT code, PBE single point (12 atoms, 210 k-points, spin-polarised, light settings): 24 s on 4 vCPUs (AMD EPYC)"}, {"method": "PBEsol", "program": "our DFT code", "values": {"magnetic order": "none", "net spin moment": 0.0, "spin moment of Rh": 0.0}, "vCPU_hours": 0.21, "longest_run": "Our DFT code, PBEsol single point (12 atoms, 210 k-points, spin-polarised, light settings): 20 s on 4 vCPUs (AMD EPYC)"}, {"method": "PBEsol", "program": "VASP 6.6.1", "values": {"magnetic order": "none", "net spin moment": 0.0, "spin moment of Rh": 0.0}}, {"method": "revPBE", "program": "our DFT code", "values": {"magnetic order": "none", "net spin moment": 0.0, "spin moment of Rh": 0.0}, "vCPU_hours": 0.22, "longest_run": "Our DFT code, revPBE single point (12 atoms, 540 k-points): 21 s on 4 vCPUs (AMD EPYC)"}, {"method": "RPBE", "program": "our DFT code", "values": {"magnetic order": "none", "net spin moment": 0.0, "spin moment of Rh": 0.0}, "vCPU_hours": 0.22, "longest_run": "Our DFT code, RPBE single point (12 atoms, 200 k-points, spin-polarised, light settings): 20 s on 4 vCPUs (AMD EPYC)"}], "GGAs with dispersion forces": [{"method": "BEEF-vdW", "program": "VASP 6.6.1", "values": {"magnetic order": "none", "net spin moment": 0.0, "spin moment of Rh": 0.0}}, {"method": "optB86b-vdW", "program": "VASP 6.6.1", "values": {"magnetic order": "none", "net spin moment": 0.0, "spin moment of Rh": 0.0}}, {"method": "optB88-vdW", "program": "VASP 6.6.1", "values": {"magnetic order": "none", "net spin moment": 0.0, "spin moment of Rh": 0.0}}, {"method": "PBE+D3", "program": "our DFT code", "values": {"magnetic order": "none", "net spin moment": 0.0, "spin moment of Rh": 0.0}, "vCPU_hours": 0.21, "longest_run": "Our DFT code, PBE+D3 single point (12 atoms, 560 k-points): 16 s on 4 vCPUs (AMD EPYC)"}, {"method": "rev-vdW-DF2", "program": "VASP 6.6.1", "values": {"magnetic order": "none", "net spin moment": 0.0, "spin moment of Rh": 0.0}}, {"method": "revPBE+D3", "program": "our DFT code", "values": {"magnetic order": "none", "net spin moment": 0.0, "spin moment of Rh": 0.0}, "vCPU_hours": 0.24, "longest_run": "Our DFT code, revPBE+D3 single point (12 atoms, 210 k-points, spin-polarised, light settings): 25 s on 4 vCPUs (AMD EPYC)"}, {"method": "rVV10", "program": "VASP 6.6.1", "values": {"magnetic order": "none", "net spin moment": 0.0, "spin moment of Rh": 0.0}}, {"method": "vdW-DF-cx", "program": "VASP 6.6.1", "values": {"magnetic order": "none", "net spin moment": 0.0, "spin moment of Rh": 0.0}}, {"method": "vdW-DF2", "program": "VASP 6.6.1", "values": {"magnetic order": "none", "net spin moment": 0.0, "spin moment of Rh": 0.0}}, {"method": "vdW-DF3-opt2", "program": "VASP 6.6.1", "values": {"magnetic order": "none", "net spin moment": 0.0, "spin moment of Rh": 0.0}}], "meta-GGAs": [{"method": "LAK", "program": "VASP 6.6.1", "values": {"magnetic order": "none", "net spin moment": 0.0, "spin moment of Rh": 0.0}}, {"method": "MS2", "program": "VASP 6.6.1", "values": {"magnetic order": "none", "net spin moment": 0.0, "spin moment of Rh": 0.0}}, {"method": "OFR2", "program": "VASP 6.6.1", "values": {"magnetic order": "none", "net spin moment": 0.0, "spin moment of Rh": 0.0}}, {"method": "revTPSS", "program": "VASP 6.6.1", "values": {"magnetic order": "none", "net spin moment": 0.0, "spin moment of Rh": 0.0}}, {"method": "r²SCAN", "program": "our DFT code", "values": {"magnetic order": "none", "net spin moment": 0.0, "spin moment of Rh": 0.0}, "vCPU_hours": 0.26, "longest_run": "Our DFT code, r²SCAN single point (12 atoms, 540 k-points): 20 s on 4 vCPUs (AMD EPYC)"}, {"method": "r²SCAN", "program": "VASP 6.6.1", "values": {"magnetic order": "none", "net spin moment": 0.0, "spin moment of Rh": 0.0}}, {"method": "r²SCAN", "program": "ABINIT 10.8.3", "values": {"magnetic order": "none", "net spin moment": 0.0, "spin moment of Rh": 0.0}}, {"method": "r²SCAN+D3", "program": "our DFT code", "values": {"magnetic order": "none", "net spin moment": 0.0, "spin moment of Rh": 0.0}, "vCPU_hours": 0.26, "longest_run": "Our DFT code, r²SCAN+D3 single point (12 atoms, 210 k-points, spin-polarised, light settings): 26 s on 4 vCPUs (AMD EPYC)"}, {"method": "r²SCAN+D4", "program": "our DFT code", "values": {"magnetic order": "none", "net spin moment": 0.0, "spin moment of Rh": 0.0}, "vCPU_hours": 0.33, "longest_run": "Our DFT code, r²SCAN+D4 single point (12 atoms, 560 k-points): 29 s on 4 vCPUs (AMD EPYC)"}, {"method": "r²SCAN+rVV10", "program": "our DFT code", "values": {"magnetic order": "none", "net spin moment": 0.0, "spin moment of Rh": 0.0}, "vCPU_hours": 0.57, "longest_run": "Our DFT code, r²SCAN+rVV10 single point (12 atoms, 210 k-points, spin-polarised, light settings): 20 s on 16 vCPUs (AMD EPYC)"}, {"method": "r²SCAN-L", "program": "VASP 6.6.1", "values": {"magnetic order": "none", "net spin moment": 0.0, "spin moment of Rh": 0.0}}, {"method": "SCAN", "program": "VASP 6.6.1", "values": {"magnetic order": "none", "net spin moment": 0.0, "spin moment of Rh": 0.0}}], "hybrid functionals": [{"method": "B3LYP", "program": "our DFT code", "qualified_as": {"magnetic order": "its energy against the other sort of order wasn't established"}, "values": {"magnetic order": "ferromagnetic", "net spin moment": 0.31, "spin moment of Rh": 0.2}, "vCPU_hours": 9.3, "longest_run": "Our DFT code, B3LYP relaxation (12 atoms, 108 k-points, spin-polarised, 7 steps): 18 min on 16 vCPUs (AMD EPYC)"}, {"method": "HSE06", "program": "our DFT code", "qualified_as": {"magnetic order": "its energy against the other sort of order wasn't established"}, "values": {"magnetic order": "ferromagnetic", "net spin moment": 0.37, "spin moment of Rh": 0.27}, "vCPU_hours": 9.2, "longest_run": "Our DFT code, HSE06 relaxation (12 atoms, 108 k-points, spin-polarised, 8 steps): 17 min on 16 vCPUs (AMD EPYC)"}, {"method": "HSE06", "program": "VASP 6.6.1", "values": {"magnetic order": "none", "net spin moment": 0.0, "spin moment of Rh": 0.0}}, {"method": "HSE06+D3", "program": "our DFT code", "qualified_as": {"magnetic order": "its energy against the other sort of order wasn't established"}, "values": {"magnetic order": "ferromagnetic", "net spin moment": 0.34, "spin moment of Rh": 0.25}, "vCPU_hours": 9.3, "longest_run": "Our DFT code, HSE06+D3 relaxation (12 atoms, 108 k-points, spin-polarised, 7 steps): 13 min on 16 vCPUs (AMD EPYC)"}, {"method": "HSEsol", "program": "our DFT code", "qualified_as": {"magnetic order": "its energy against the other sort of order wasn't established"}, "values": {"magnetic order": "ferromagnetic", "net spin moment": 0.34, "spin moment of Rh": 0.24}, "vCPU_hours": 15, "longest_run": "Our DFT code, HSEsol relaxation (12 atoms, 108 k-points, spin-polarised, 8 steps): 26 min on 16 vCPUs (Intel Xeon)"}, {"method": "PBE0", "program": "our DFT code", "qualified_as": {"magnetic order": "its energy against the other sort of order wasn't established"}, "values": {"magnetic order": "ferromagnetic", "net spin moment": 0.35, "spin moment of Rh": 0.26}, "vCPU_hours": 12, "longest_run": "Our DFT code, PBE0 relaxation (12 atoms, 108 k-points, spin-polarised, 6 steps): 25 min on 16 vCPUs (Intel Xeon)"}, {"method": "r²SCAN0", "program": "our DFT code", "qualified_as": {"magnetic order": "its energy against the other sort of order wasn't established"}, "values": {"magnetic order": "ferromagnetic", "net spin moment": 0.53, "spin moment of Rh": 0.42}, "vCPU_hours": 14, "longest_run": "Our DFT code, r²SCAN0 relaxation (12 atoms, 108 k-points, 8 steps): 16 min on 16 vCPUs (Intel Xeon)"}, {"method": "r²SCANh", "program": "our DFT code", "qualified_as": {"magnetic order": "its energy against the other sort of order wasn't established"}, "values": {"magnetic order": "ferromagnetic", "net spin moment": 0.36, "spin moment of Rh": 0.24}, "vCPU_hours": 8.6, "longest_run": "Our DFT code, r²SCANh relaxation (12 atoms, 108 k-points, spin-polarised, 5 steps): 13 min on 16 vCPUs (AMD EPYC)"}]}}